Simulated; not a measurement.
{"formula": "YAg2SbS4", "space_group": "P2/m", "property": "relaxed structure and formation energy", "method": {"name": "r²SCAN", "program": "dft", "known_error": "On compounds other than oxides and halides in our tests, it missed measured formation enthalpies by 0.06 eV per atom and volumes by 1.6% on average. Its competing phases and elements may have used one too. Put on one zero, their energies agreed within 0.13 meV per atom in nine of ten, but about one magnetic run in fifty ended in another state."}, "notes": ["A learned potential took the relaxation's first steps, and DFT finished it. No distortion of lower symmetry was looked for, except any that an order of spins or orbitals brings, so the crystal may be unstable against one.", "The values with spin–orbit coupling rest on a further run, with no atom moved. All the others leave it out.", "The hull is built from a list of measured and predicted phases of these elements, in the same method. Most of those were relaxed by a learned potential and then loosely by DFT, which in a few left the potential's cell as it was.", "In our tests the cohesive energies of 22 transition metals missed by 0.4 eV per atom on average, and a compound carries its elements' errors in proportion.", "A label such as Ag1 counts that element's sites, in the structure's order.", "Our list of phases has no other structure of this formula, so none was compared.", "r²SCAN puts Cu's and Ag's filled d levels too high, so such a compound's gap is typically 0.6 to 1.1 eV too narrow, and can close."], "caution": "Some of these results are doubtful; see the notes after them.", "structure": {"cell": {"a": 6.645, "b": 3.972, "c": 6.937, "beta": 110.98}, "sites": [["Ag", "1a", 0, 0, 0], ["Ag", "1f", 0, 0.5, 0.5], ["Y", "1e", 0.5, 0.5, 0], ["Sb", "1g", 0.5, 0, 0.5], ["S", "2m", 0.259, 0, 0.7496], ["S", "2n", 0.2531, 0.5, 0.2466]], "relaxed_in": "r²SCAN", "before_relaxation": {"source": "a calculated one from the Alexandria database", "space_group": "P2/m", "cell": {"a": 6.688, "b": 3.988, "c": 6.975, "beta": 111.5}, "sites": [["Ag", "1a", 0, 0, 0], ["Ag", "1f", 0, 0.5, 0.5], ["Y", "1e", 0.5, 0.5, 0], ["Sb", "1g", 0.5, 0, 0.5], ["S", "2m", 0.2595, 0, 0.7472], ["S", "2n", 0.2531, 0.5, 0.2449]]}}, "values": {"formation_energy_eV_per_atom": -0.862, "energy_above_hull_meV_per_atom": 53, "cohesive_energy_eV_per_atom": 3.89, "band_gap_eV": 0.5, "gap_is_direct": false, "least_direct_gap_eV": 1.21, "density_g_per_cm3": 5.39, "volume_Å3_per_atom": 21.37, "magnetic_order": "none", "formation_energy_with_spin_orbit_eV_per_atom": -0.856, "band_gap_with_spin_orbit_eV": 0.47, "least_direct_gap_with_spin_orbit_eV": 1.17, "dimensions_of_bonding": 3, "is_polar": false, "nearest_neighbours_Å": {"Y–S": 2.74, "Sb–S": 2.75, "Ag–S": 2.76}, "neighbours": {"Ag1": "6 S (4 at 2.76 and 2 at 2.85 Å) [AgS₆ octahedron]", "Ag2": "6 S (4 at 2.79 and 2 at 2.83 Å) [AgS₆ octahedron]", "Y": "6 S (4 at 2.74 and 2 at 2.76 Å) [YS₆ octahedron]", "Sb": "6 S (2 at 2.75 and 4 at 2.77 Å) [SbS₆ octahedron, angles 87 to 93°]", "S1": "2 Y at 2.74 Å, 1 Sb at 2.75 Å and 3 Ag (2 at 2.79 and 1 at 2.85 Å)", "S2": "1 Y at 2.76 Å, 3 Ag (2 at 2.76 and 1 at 2.83 Å) and 2 Sb at 2.77 Å"}, "shortest_distances_of_other_pairs_Å": {"Ag–Y": 3.85, "Ag–Sb": 3.85, "Ag–Ag": 3.97, "Y–Y": 3.97, "Sb–Sb": 3.97, "Y–Sb": 4.0}, "lowest_mixture_of_other_formulas": [{"formula": "AgSbS2", "space_group": "C2/c", "share_of_atoms": 0.5, "formation_energy_eV_per_atom": -0.264, "structure_is_from": "the Materials Project"}, {"formula": "YAgS2", "space_group": "Pnma", "share_of_atoms": 0.5, "formation_energy_eV_per_atom": -1.566, "structure_is_by_analogy": true}], "energy_above_that_mixture_meV_per_atom": 53}, "notes_on_the_results": {"notes": ["With a gap as narrow as this crystal's, r²SCAN can put the wrong valley lowest, as it does in Ge.", "Through its 6 S, Ag1 shares edges with 6 Ag, 4 Y and 2 Sb, and corners with 6 Sb. Through its 6 S, Ag2 shares edges with 6 Ag, 2 Y and 4 Sb, and corners with 6 Y. Through its 6 S, Y shares edges with 6 Ag, 2 Y and 4 Sb, and corners with 6 Ag. Through its 6 S, Sb shares edges with 6 Ag, 4 Y and 2 Sb, and corners with 6 Ag.", "The formation energy is relative to fcc Ag, hcp Y (ferromagnetic in r²SCAN, unlike the real metal; the moments lower that metal by about 40 meV per Y atom), rhombohedral Sb and orthorhombic S₈.", "No moments survive from a start with parallel spins.", "The band gap is indirect, from the zone-boundary point k = (0, 0.5, 0) to the zone-boundary point k = (0, 0, 0.5). The least direct gap lies at the zone-boundary point k = (0, 0, 0.5). Here k is in the reciprocal axes of the conventional cell."]}, "run_times": {"relaxation_and_ground_state": ["The learned potential PET-MAD, first guess at the structure, which DFT may not use (8 atoms): 13 s on 4 vCPUs (AMD EPYC).", "r²SCAN single point, 4 runs (8 atoms): from 6 s (80 k-points) to 14 s (256 k-points) on 4 vCPUs (AMD EPYC), summing to 41 s.", "r²SCAN relaxation (8 atoms, 120 k-points, 6 steps): 8 s on 16 vCPUs (AMD EPYC).", "r²SCAN single point with band energies (8 atoms, 140 k-points, bands at 219 k-points): 10 s on 16 vCPUs (AMD EPYC).", "r²SCAN single point with band energies, 2 runs (8 atoms, 140 k-points): 9 s (bands at 22 k-points) and 10 s (bands at 38 k-points) on 4 vCPUs (AMD EPYC).", "r²SCAN+SOC single point with band energies (8 atoms, 80 k-points, bands at 11 k-points): 9 s on 16 vCPUs (AMD EPYC).", "Together these used 12 vCPU-minutes."]}}